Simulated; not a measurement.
{"formula": "Ti3Pd12Zn", "space_group": "P4/mmm", "property": "barrier to an atom's migration", "of": {"atom": "Pd", "mechanism": "interstitial", "path": "the easiest"}, "method": {"name": "r²SCAN in a supercell, on paths from nudged elastic bands in the learned potential PET-MAD", "program": "The DFT code, with UPET 0.3.1 and ASE 3.30 for the paths", "known_error": ""}, "notes": ["The barrier is the least energy, above the lowest form of one isolated interstitial, at which the hops that were found join into an endless path. The energy to make the interstitial, its binding to other defects, and zero-point motion are left out.", "The supercell has 128 atoms and repeats every 11.0 Å, with the crystal's lattice held. The interstitial is neutral, since the crystal is a metal.", "The potential's own figures and the hops' lengths come from structures that the learned potential PET-MAD relaxed and DFT didn't. The potential was trained on r²SCAN.", "An element's sites are numbered in the order in which the structure lists them.", "The search follows a limited number of forms and hops, and can miss a lower path.", "Fixed settings of the search for hops, unless a run says otherwise: BFGS relaxes the defect's forms to 0.015 eV/Å or for 150 steps, whichever comes first. Each hop is first relaxed halfway along, in up to 5 of the roomiest ways past the atoms in between. Only hops that may bear on a barrier, and a few more, get a band, by one of those ways. Another way gets one only if its middle lies below that band's top, so a lower way can be missed. A band starts with 5 to 9 images between its ends, and has springs of 1 eV/Å² and the improved tangent. FIRE moves it to 0.3 eV/Å or for 25 steps, and then, with its top image climbing and looser limits for the others, to 0.04 eV/Å or for 80 steps. A band that passes a resting place is split there. A top image that hasn't settled is then moved on its own, by BFGS. A hop is given up if its ends relax to other places, if over 0.12 eV/Å is left on its top image, or if an atom jumps over 2.2 Å between images. In a larger cell BFGS relaxes each form and saddle to 0.01 eV/Å or for 110 steps, with a saddle kept from moving along its unstable mode, or along its band if none is found. It counts as lost there if its fastest atom's distance to one of its 4 nearest neighbours changes by over 0.3 Å. Any band still running 120 minutes into the search is stopped, and so is any relaxation at 180 minutes.", "Fixed settings of the denser bands in PET-MAD: up to 12 hops that still have no saddle, and may decide the easiest path or the barrier that was asked for, get such bands from two starts, and keep the lower. Those have 7 to 35 images between their ends, whatever number the run has set, and springs of 5 eV/Å². FIRE moves them whole for up to 250 steps, and only then do their top images climb, by BFGS. They are given up 220 minutes into the search, and in this potential the search's other two limits on time are 180 minutes longer than usual.", "Fixed settings of DFT's correction of a hop: it takes up to 10 quasi-Newton steps, which start from the potential's force constants and move no atom over 0.2 Å. They end once the next is predicted to change the energy by under 0.02 eV, or 0.06 after the last that is allowed, and that change is added. A saddle whose first forces reach 0.15 eV/Å (rms) is also tested by a step off it, if any step is left."], "caution": "Some of these results are doubtful; see the notes after them.", "structure": {"cell": {"a": 3.894, "c": 15.534}, "sites": [["Ti", "1a", 0, 0, 0], ["Ti", "2g", 0, 0, 0.2563], ["Pd", "1c", 0.5, 0.5, 0], ["Pd", "1d", 0.5, 0.5, 0.5], ["Pd", "2h", 0.5, 0.5, 0.2486], ["Pd", "4i", 0, 0.5, 0.124], ["Pd", "4i", 0, 0.5, 0.3729], ["Zn", "1b", 0, 0, 0.5]], "relaxed_in": "r²SCAN", "starting_structure": "a calculated one from the Alexandria database"}, "values": {"barrier_eV": 0.27, "path_crosses_the_crystal": "along a, or along a like direction in a separate row", "hops_calculated_in_DFT": [{"between": "form A and form A", "atoms_move_by_Å": [1.53, 1.18, 1.18], "saddle_above_the_lowest_form_eV": 0.27}], "energy_above_the_lowest_form_eV": {"form A": 0.0, "form D": 1.12}, "neighbours_of_the_atom_that_moves_farthest": {"at_the_limiting_saddle": "2 Zn at 2.38 Å and 4 Pd at 2.39 to 2.51 Å", "nearest_other_atom_there": "Pd at 3.15 Å", "nearest_Zn_there_had_they_not_moved": "1.98 Å"}, "by_the_learned_potential_alone": {"barrier_without_size_correction_eV": 0.11, "energies_along_the_limiting_hop_without_size_correction_eV": [0.0, 0.04, 0.1, 0.11, 0.09, 0.11, 0.1, 0.03, 0.0], "limiting_hop_bows_by_Å": 0.5}}, "ground_state": {"method": "r²SCAN", "program": "dft", "energy_above_hull_meV_per_atom": 0, "magnetic_order": "none"}, "notes_on_the_results": {"notes": ["As the potential relaxes it in this supercell, without DFT, the interstitial can rest in several forms. Form A is a pair of Pd atoms 2.37 Å apart, in place of one on a site of Pd2. Form B, which is 0.46 eV higher, is a pair of Pd atoms 2.36 Å apart, in place of one on a site of Pd4. Form C, which is 0.52 eV higher, is a pair of Pd atoms 2.37 Å apart, in place of one on a site of Pd1. Form D, which is 0.55 eV higher, is a pair of Pd atoms 2.35 Å apart, in place of one on a site of Pd4.", "The barrier isn't corrected for the strain between the defect and its periodic copies, which is often worth 0.1 eV. The potential's correction, from a cell of 256 atoms (15.6 Å), wasn't applied, since the potential misses r²SCAN's energy for a form or saddle here by over 0.2 eV. The potential's own barrier is about the same in both cells, at 0.11 and 0.15 eV.", "On the potential's interstitial and saddle, r²SCAN found forces of 0.06 eV/Å (rms). Relaxing them in r²SCAN moved atoms by up to 0.24 Å. That took 1 step for the interstitial and 6 steps for the saddle.", "Of 40 candidate hops, the potential has a finished band for 28. The search dropped 10 of the 40 beforehand, for lying over about 5 eV halfway or for sliding to another resting place. With no correction for the cell's size, it has the limiting hop's top at 0.11 eV. The lowest hops that this calculation left to the potential are one from form B to form B, in which 3 atoms move together, by 1.49, 1.18 and 1.18 Å, with its top at 0.68 eV; one from form C to form C, in which 3 atoms move together, by 1.53, 1.19 and 1.17 Å, at 0.68 eV; one from form B to form C, in which 3 atoms move together, by 1.18, 1.17 and 1.06 Å, at 0.68 eV. Those with no finished band include one from form B to form D, in which 4 atoms move, by 2.72, 2.67, 1.18 and 1.17 Å, whose roughly relaxed middle lies at 0.99 eV.", "No barrier is given for all three directions, since in the learned potential PET-MAD the extra Pd takes a site of Zn and pushes that atom out, which would then move on in its place.", "In the supercell the potential has 0.11 eV for the saddle that limits its own easiest path, and on the same structures, with no atom moved, a second potential, PET-OMat, has 0.25 eV."]}, "run_times": {"this_property": ["The learned potential PET-MAD, relaxations and nudged elastic bands for an interstitial's hops, then single points of the smaller cell in PET-OMat (129 atoms, at least 28 paths, minima and saddles relaxed again with 257 atoms): 99 min on 16 vCPUs (Intel Xeon).", "The learned potential PET-MAD, finite-difference Hessian to precondition DFT's steps, 3 runs (129 atoms): 2.3 to 3.7 min each on 4 vCPUs, summing to 8.3 min.", "r²SCAN single point, 11 runs (129 atoms, 36 k-points): 95 s to 4.3 min each on 16 vCPUs, summing to 33 min.", "Together these used 36 vCPU-hours."]}}